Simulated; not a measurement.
{"formula": "In4Te3", "space_group": "Pnnm", "property": "relaxed structure and ground state", "method": {"name": "PBE", "program": "dft", "in_general": "The crystal is relaxed with density functional theory in a plane-wave PAW code, using PBE, a GGA functional, with spin. DFT starts from a learned potential's guess (PET-MAD or PET-OMat) where that lies near the starting structure, and from the starting structure too where the guess goes far. A few collinear magnetic orders are tried wherever a moment survives, and the relaxation keeps the starting symmetry unless such an order lowers it. All this is at 0 K, for perfectly ordered crystals, without zero-point energy, spin–orbit coupling, a Hubbard U or long-range dispersion forces.", "caveats": ["Spin–orbit coupling, which is left out, may narrow or close this gap. In our tests on 257 tellurides, pooled over methods from PBE and r²SCAN to hybrids and G₀W₀, it took 0.2 eV off the gap in the median, and up to 0.6."]}, "structure": {"cell": {"a": 13.041, "b": 16.104, "c": 4.514}, "sites": [["In", "4g", 0.0249, 0.185, 0], ["In", "4g", 0.1081, 0.4288, 0], ["In", "4g", 0.1465, 0.0387, 0], ["In", "4g", 0.1574, 0.7152, 0], ["Te", "4g", 0.3536, 0.4265, 0], ["Te", "4g", 0.3598, 0.0978, 0], ["Te", "4g", 0.3647, 0.776, 0]], "relaxed_in": "PBE", "starting_structure": "a measured one from the Crystallography Open Database", "before_relaxation": {"space_group": "Pnnm", "cell": {"a": 12.756, "b": 15.63, "c": 4.441}, "sites": [["In", "4g", 0.0248, 0.1831, 0], ["In", "4g", 0.1019, 0.4276, 0], ["In", "4g", 0.1459, 0.036, 0], ["In", "4g", 0.1551, 0.7154, 0], ["Te", "4g", 0.3519, 0.4223, 0], ["Te", "4g", 0.3605, 0.0965, 0], ["Te", "4g", 0.3626, 0.7739, 0]]}}, "values": {"volume_Å3_per_atom": 33.85, "density_g_per_cm3": 5.9, "formation_energy_eV_per_atom": -0.285, "band_gap_eV": 0.12, "least_direct_gap_eV": 0.12, "magnetic_order": "none"}, "measured": ["Measured at an unlisted temperature: a = 12.756 Å, b = 15.630 Å and c = 4.441 Å (Hogg and Sutherland, Acta Crystallographica B 29, 2483, 1973; COD 2106339). The relaxed volume is 7.1% larger. In the measured cell, the relaxed fractional coordinates put every atom within 0.09 Å of its measured place."], "notes_on_the_results": {"notes": ["Relaxed In₄Te₃: space group Pnnm, 28 atoms in the primitive cell, 33.85 Å³ per atom, 5.90 g/cm³", "Neighbours: In1 has 2 In at 2.84 and 2.87 Å and 4 Te (2 at 3.05 and 2 at 3.65 Å) [InTe₄, flat, with angles of 76, 94, 95 and 169°]. In2 has 5 Te (1 at 3.20, 2 at 3.36 and 2 at 3.56 Å) and 1 In at 3.63 Å [2 more Te at 3.97 Å]. In3 and In4 have 1 In at 2.84 to 2.87 Å and 3 Te at 2.88 to 2.95 Å [InTe₃, with angles of 100, 102, 103 and 107°]. Te1 has 5 In (2 at 2.89, 1 at 3.20 and 2 at 3.65 Å). Te2 has 5 In (1 at 2.94, 2 at 2.95 and 2 at 3.56 Å). Te3 has 5 In (1 at 2.88, 2 at 3.05 and 2 at 3.36 Å).", "DFT ends in this structure both from the starting structure and from a learned potential's guess.", "Formation energy: −0.285 eV per atom, from tetragonal In (space group I4/mmm) and trigonal Te (space group P3_121).", "Magnetism: no moments survive from a start with parallel spins.", "Band gap (PBE): 0.12 eV, direct, at a point near k = (0, 0.05, 0). Spin–orbit coupling, which is left out, may narrow or close this gap. In our tests on 257 tellurides, pooled over methods from PBE and r²SCAN to hybrids and G₀W₀, it took 0.2 eV off the gap in the median, and up to 0.6. Here k is in the reciprocal axes of the conventional cell."]}, "run_times": {"this_calculation": ["The learned potential PET-MAD, first guess at the structure, which DFT may not use (28 atoms): 17 s on 4 vCPUs (AMD EPYC).", "PBE single point, 4 runs (28 atoms, 12 k-points): from 19 s (light settings) to 64 s (spin-polarised) on 4 vCPUs (AMD EPYC), summing to 2.9 min.", "PBE relaxation, 3 runs (28 atoms): from 23 s (48 k-points, 2 steps) to 42 s (60 k-points, 9 steps) on 16 vCPUs, summing to 90 s.", "PBE single point with band energies, 3 runs (28 atoms, 24 k-points): from 16 s (bands at 12 k-points) to 36 s (bands at 52 k-points) on 16 vCPUs, summing to 69 s.", "PBE single point with band energies (28 atoms, 24 k-points, bands at 4 k-points): 23 s on 4 vCPUs (AMD EPYC).", "Together these used 57 vCPU-minutes."]}}